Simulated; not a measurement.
{"series": "Selective deposition: each precursor on bare WC(0001), ending in W", "what_changes": "the precursor", "about": "These values are gathered from the members' own records, and the series may have further members that aren't given here. A pair of members is compared in the methods that have both. The methods disagree on it if two put it in opposite orders, each by more than any stated margin, and it's otherwise too close to tell if one is within that margin. Signs are counted likewise. A percentage is null where the mean size is within the margin. Agreement between methods doesn't show that they're right.", "quantities": [{"quantity": "the whole molecule's adsorption energy, in eV", "methods_and_checks": ["Plane-wave PAW DFT on slabs in the DFT code. Learned potentials proposed the structures, r²SCAN+rVV10 converged them, and any other method is a single point on those. Energies have no zero-point terms. The fastest of the searched reactions is taken for each member, by transition-state theory at 250 °C and 10 Pa, so its sort can change along the series. No rate can exceed the gas's collisions with a site. A star marks what is bound to the surface, and an amorphous face is one small patch, whose sites may not be typical. A product can fall back until its by-product leaves, or until a further step uses it up, which is assumed to take a second. An H atom that splits off an arriving molecule on a metal is assumed not to return. This method's transition states missed our check against measurements: r²SCAN+rVV10 put 18 of 19, mostly of small molecules on silicon and metals, lower against the gas than experiments do, and was off by 0.38 eV on average (76% of their mean size, or 3.7 decades in a rate at 250 °C), and rev-vdW-DF2 by 0.30 eV (59%). A second check judged r²SCAN+rVV10's mean errors by pass marks that we fixed beforehand. Its measurements are mostly of small molecules, and its desorptions mostly of weakly bound ones, near 200 K. The 55 free-energy barriers to desorption from metals were 22% off, mostly too high, which passes, but is no better than guessing one value for all (rev-vdW-DF2 was 30% off, mostly too low, and misses). Without Au and Ag r²SCAN+rVV10's error is 32%, which would miss. The 31 on bare oxides and graphite were 18% off, which passes (rev-vdW-DF2 was 29% off, and misses). The 20 prefactors of desorption were 1.5 decades off, mostly too high, which only just passes, but is no better than guessing one value for all. The 16 free-energy barriers to a first reaction on metals were 26% off, mostly too low, which misses (rev-vdW-DF2 was 26% off, mostly too low, and misses). The 14 free-energy barriers to a layer's decomposition on metals were 51% off, mostly too high, which misses, and is no better than guessing one value for all (rev-vdW-DF2 was 50% off, and misses). The worst was four times too high, in a perfect layer that left its fragments no free site, and 3 more layers gave no value. The 10 chances that a precursor reacts at a collision were 4.2 decades off, too high in 8, which misses, and is no better than guessing one value for all (rev-vdW-DF2 was 4.0 decades off, too high in 8, and misses). About half of those references are our estimates from the dose that saturates a face, whereas the calculation is for its best site. The 12 chances that H₂ or CH₄ reacts at a collision with a metal were 1.6 decades off, too high in 12, which passes (rev-vdW-DF2 was 1.0 decades off, too high in 10, and passes). The 43 full layers' densities were 27% off, which misses. On metals the outcome was right for 42 of 43 molecules that react on heating, and 18 of 27 that leave whole, which misses. Another 5 of its slowest cases hadn't ended. No rate was checked for a precursor of Mo, Ru or Hf, on a native oxide, or for any precursor on a layer. These are calculated steps on ideal slabs, and no forecast of whether or where a film grows, even where the methods agree. A rule that we built on such steps called 22 of 50 published cases of selective deposition rightly (44%), where always saying “no selectivity” gets 25."], "members": [{"member": "Hf(NEtMe)₄ [tetrakis(ethylmethylamido)hafnium]", "note": "The bound molecule comes within 2.4 Å of its periodic image, so its energy includes that contact. The search for poses also met a reacted state (Hf(NEtMe)₄ → HfC₁₂H₃₁N₄* + H*) at about -5.3 eV in r²SCAN+rVV10, below the bound molecule and every product on the surface that is given. No path to it is given, so the molecule may be held more firmly than these values and rates suggest.", "r²SCAN+rVV10": -3.94, "rev-vdW-DF2": -3.56, "optB88-vdW": -3.62}, {"member": "Hf(NMe₂)₄ [tetrakis(dimethylamido)hafnium]", "r²SCAN+rVV10": -3.99, "rev-vdW-DF2": -3.59, "optB88-vdW": -3.6}, {"member": "HfCl₄ [hafnium tetrachloride]", "note": "The bound molecule has a bond far longer than in the gas (Hf–Cl, by 22%), so it's only loosely called whole. The search for poses also met a reacted state (HfCl₄ → HfCl₂* + Cl* + Cl*) at about -3.0 eV in r²SCAN+rVV10, below the bound molecule and every product on the surface that is given. No path to it is given, so the molecule may be held more firmly than these values and rates suggest.", "r²SCAN+rVV10": -2.61, "rev-vdW-DF2": -2.4, "optB88-vdW": -2.35}, {"member": "HfCp(NMe₂)₃ [(cyclopentadienyl)tris(dimethylamido)hafnium]", "r²SCAN+rVV10": -3.5, "rev-vdW-DF2": -3.16, "optB88-vdW": -3.13}, {"member": "Mo(CO)₆ [hexacarbonylmolybdenum]", "r²SCAN+rVV10": -5.18, "rev-vdW-DF2": -4.65, "optB88-vdW": -4.43}, {"member": "MoCl₅ [molybdenum pentachloride]", "note": "The bound molecule has a bond far longer than in the gas (Mo–Cl, by 27%), so it's only loosely called whole. The search for poses also met a reacted state (MoCl₅ → MoCl₃* + Cl* + Cl*) at about -7.3 eV in r²SCAN+rVV10, below the bound molecule and every product on the surface that is given. No path to it is given, so the molecule may be held more firmly than these values and rates suggest.", "r²SCAN+rVV10": -6.48, "rev-vdW-DF2": -5.95, "optB88-vdW": -5.84}, {"member": "MoF₆ [molybdenum hexafluoride]", "r²SCAN+rVV10": -2.76, "rev-vdW-DF2": -2.41, "optB88-vdW": -2.65}, {"member": "MoOCl₄ [tetrachlorooxomolybdenum]", "r²SCAN+rVV10": -3.82, "rev-vdW-DF2": -3.64, "optB88-vdW": -3.63}, {"member": "MoO₂Cl₂ [dichlorodioxomolybdenum]", "note": "The bound molecule has a bond far longer than in the gas (Mo–O, by 23%), so it's only loosely called whole. The search for poses also met a reacted state (MoO₂Cl₂ → MoCl* + O* + O* + Cl*) at about -6.6 eV in r²SCAN+rVV10, below the bound molecule and every product on the surface that is given. No path to it is given, so the molecule may be held more firmly than these values and rates suggest.", "r²SCAN+rVV10": -4.42, "rev-vdW-DF2": -4.07, "optB88-vdW": -4.09}, {"member": "Ru(dmbd)(CO)₃ [tricarbonyl(2,3-dimethylbutadiene)ruthenium]", "r²SCAN+rVV10": -5.62, "rev-vdW-DF2": -5.17, "optB88-vdW": -4.99}, {"member": "Ru(tmm)(CO)₃ [tricarbonyl(trimethylenemethane)ruthenium]", "note": "The bound molecule has a bond far longer than in the gas (Ru–C, by 69%), so it's only loosely called whole. Its binding, and the barriers that count from it, are those of a molecule that has already opened or partly come apart.", "r²SCAN+rVV10": -6.31, "rev-vdW-DF2": -5.86, "optB88-vdW": -5.58}, {"member": "RuCp₂ [bis(cyclopentadienyl)ruthenium]", "note": "The bound molecule has a bond far longer than in the gas (Ru–C, by 25%), so it's only loosely called whole. The lowest pose, at -3.30 eV in r²SCAN+rVV10, has one of the molecule's own bonds open. It isn't taken as the bound molecule, as a reaction's path opens such a bond on its way. That can be easy, and a molecule that settles in that pose is held more firmly, and may face higher barriers, than is given. No result was reached for scission of its Ru–C₅H₅ bond, which might be fast.", "r²SCAN+rVV10": -2.34, "rev-vdW-DF2": -2.11, "optB88-vdW": -1.87}, {"member": "RuO₄ [ruthenium tetroxide]", "note": "The bound molecule has a bond far longer than in the gas (Ru–O, by 23%), so it's only loosely called whole. The search for poses also met a reacted state (RuO₄ → Ru* + O* + O* + O* + O*) at about -15.2 eV in r²SCAN+rVV10, below the bound molecule and every product on the surface that is given. No path to it is given, so the molecule may be held more firmly than these values and rates suggest.", "r²SCAN+rVV10": -7.68, "rev-vdW-DF2": -7.18, "optB88-vdW": -7.31}]}, {"quantity": "the energy of the fastest reaction's top, from the reactants, in eV", "methods_and_checks": ["Plane-wave PAW DFT on slabs in the DFT code. Learned potentials proposed the structures, r²SCAN+rVV10 converged them, and any other method is a single point on those. Energies have no zero-point terms. The fastest of the searched reactions is taken for each member, by transition-state theory at 250 °C and 10 Pa, so its sort can change along the series. No rate can exceed the gas's collisions with a site. A star marks what is bound to the surface, and an amorphous face is one small patch, whose sites may not be typical. A product can fall back until its by-product leaves, or until a further step uses it up, which is assumed to take a second. An H atom that splits off an arriving molecule on a metal is assumed not to return. This method's transition states missed our check against measurements: r²SCAN+rVV10 put 18 of 19, mostly of small molecules on silicon and metals, lower against the gas than experiments do, and was off by 0.38 eV on average (76% of their mean size, or 3.7 decades in a rate at 250 °C), and rev-vdW-DF2 by 0.30 eV (59%). A second check judged r²SCAN+rVV10's mean errors by pass marks that we fixed beforehand. Its measurements are mostly of small molecules, and its desorptions mostly of weakly bound ones, near 200 K. The 55 free-energy barriers to desorption from metals were 22% off, mostly too high, which passes, but is no better than guessing one value for all (rev-vdW-DF2 was 30% off, mostly too low, and misses). Without Au and Ag r²SCAN+rVV10's error is 32%, which would miss. The 31 on bare oxides and graphite were 18% off, which passes (rev-vdW-DF2 was 29% off, and misses). The 20 prefactors of desorption were 1.5 decades off, mostly too high, which only just passes, but is no better than guessing one value for all. The 16 free-energy barriers to a first reaction on metals were 26% off, mostly too low, which misses (rev-vdW-DF2 was 26% off, mostly too low, and misses). The 14 free-energy barriers to a layer's decomposition on metals were 51% off, mostly too high, which misses, and is no better than guessing one value for all (rev-vdW-DF2 was 50% off, and misses). The worst was four times too high, in a perfect layer that left its fragments no free site, and 3 more layers gave no value. The 10 chances that a precursor reacts at a collision were 4.2 decades off, too high in 8, which misses, and is no better than guessing one value for all (rev-vdW-DF2 was 4.0 decades off, too high in 8, and misses). About half of those references are our estimates from the dose that saturates a face, whereas the calculation is for its best site. The 12 chances that H₂ or CH₄ reacts at a collision with a metal were 1.6 decades off, too high in 12, which passes (rev-vdW-DF2 was 1.0 decades off, too high in 10, and passes). The 43 full layers' densities were 27% off, which misses. On metals the outcome was right for 42 of 43 molecules that react on heating, and 18 of 27 that leave whole, which misses. Another 5 of its slowest cases hadn't ended. No rate was checked for a precursor of Mo, Ru or Hf, on a native oxide, or for any precursor on a layer. These are calculated steps on ideal slabs, and no forecast of whether or where a film grows, even where the methods agree. A rule that we built on such steps called 22 of 50 published cases of selective deposition rightly (44%), where always saying “no selectivity” gets 25."], "members": [{"member": "Hf(NEtMe)₄ [tetrakis(ethylmethylamido)hafnium]", "note": "Hf(NEtMe)₄ → C₁₂H₃₁HfN₄* + H*, by C–H scission. The bound molecule comes within 2.4 Å of its periodic image, so its energy includes that contact. The search for poses also met a reacted state (Hf(NEtMe)₄ → HfC₁₂H₃₁N₄* + H*) at about -5.3 eV in r²SCAN+rVV10, below the bound molecule and every product on the surface that is given. No path to it is given, so the molecule may be held more firmly than these values and rates suggest.", "r²SCAN+rVV10": -3.53, "rev-vdW-DF2": -3.16, "optB88-vdW": -3.12}, {"member": "Hf(NMe₂)₄ [tetrakis(dimethylamido)hafnium]", "note": "Hf(NMe₂)₄ → C₈H₂₃HfN₄* + H*, by C–H scission.", "r²SCAN+rVV10": -3.35, "rev-vdW-DF2": -3.01, "optB88-vdW": -2.95}, {"member": "HfCl₄ [hafnium tetrachloride]", "note": "HfCl₄ → HfCl₃* + Cl*. A path with no barrier was found. Its path starts from a shallow minimum 0.54 eV above the bound molecule in r²SCAN+rVV10, so a molecule that has settled needs at least that much. The bound molecule has a bond far longer than in the gas (Hf–Cl, by 22%), so it's only loosely called whole. The search for poses also met a reacted state (HfCl₄ → HfCl₂* + Cl* + Cl*) at about -3.0 eV in r²SCAN+rVV10, below the bound molecule and every product on the surface that is given. No path to it is given, so the molecule may be held more firmly than these values and rates suggest."}, {"member": "HfCp(NMe₂)₃ [(cyclopentadienyl)tris(dimethylamido)hafnium]", "note": "HfCp(NMe₂)₃ → C₁₁H₂₂HfN₃* + H*, by C–H scission.", "r²SCAN+rVV10": -2.94, "rev-vdW-DF2": -2.65, "optB88-vdW": -2.55}, {"member": "Mo(CO)₆ [hexacarbonylmolybdenum]", "note": "Mo(CO)₆ → MoC₄O₄* + CO* + CO*. A path with no barrier was found. Its path starts from a shallow minimum 4.64 eV above the bound molecule in r²SCAN+rVV10, so a molecule that has settled needs at least that much. Bonds other than its own changed too, and the energies include that."}, {"member": "MoCl₅ [molybdenum pentachloride]", "note": "MoCl₅ → MoCl₄* + Cl*. A path with no barrier was found. The bound molecule has a bond far longer than in the gas (Mo–Cl, by 27%), so it's only loosely called whole. The search for poses also met a reacted state (MoCl₅ → MoCl₃* + Cl* + Cl*) at about -7.3 eV in r²SCAN+rVV10, below the bound molecule and every product on the surface that is given. No path to it is given, so the molecule may be held more firmly than these values and rates suggest."}, {"member": "MoF₆ [molybdenum hexafluoride]", "note": "MoF₆ → MoF₄* + F* + F*, in which further bonds part too. A path with no barrier was found. Bonds other than its own changed too, and the energies include that."}, {"member": "MoOCl₄ [tetrachlorooxomolybdenum]", "note": "MoOCl₄ → MoOCl₃* + Cl*. A path with no barrier was found."}, {"member": "MoO₂Cl₂ [dichlorodioxomolybdenum]", "note": "MoO₂Cl₂ → MoO₂Cl* + Cl*. A path with no barrier was found. The bound molecule has a bond far longer than in the gas (Mo–O, by 23%), so it's only loosely called whole. The search for poses also met a reacted state (MoO₂Cl₂ → MoCl* + O* + O* + Cl*) at about -6.6 eV in r²SCAN+rVV10, below the bound molecule and every product on the surface that is given. No path to it is given, so the molecule may be held more firmly than these values and rates suggest."}, {"member": "Ru(dmbd)(CO)₃ [tricarbonyl(2,3-dimethylbutadiene)ruthenium]", "note": "Ru(dmbd)(CO)₃ → C₉H₉O₃Ru* + H*, by C–H scission. Another proposed path, which might be lower, came to nothing in DFT.", "r²SCAN+rVV10": -4.73, "rev-vdW-DF2": -4.32, "optB88-vdW": -4.07}, {"member": "Ru(tmm)(CO)₃ [tricarbonyl(trimethylenemethane)ruthenium]", "note": "Ru(tmm)(CO)₃ → C₇H₅O₃Ru* + H*, by C–H scission. The bound molecule has a bond far longer than in the gas (Ru–C, by 69%), so it's only loosely called whole. Its binding, and the barriers that count from it, are those of a molecule that has already opened or partly come apart.", "r²SCAN+rVV10": -5.68, "rev-vdW-DF2": -5.29, "optB88-vdW": -4.97}, {"member": "RuCp₂ [bis(cyclopentadienyl)ruthenium]", "note": "RuCp₂ → C₁₀H₉Ru* + H*, by C–H scission. Its saddle is very loose, or another motion's. The bound molecule has a bond far longer than in the gas (Ru–C, by 25%), so it's only loosely called whole. The lowest pose, at -3.30 eV in r²SCAN+rVV10, has one of the molecule's own bonds open. It isn't taken as the bound molecule, as a reaction's path opens such a bond on its way. That can be easy, and a molecule that settles in that pose is held more firmly, and may face higher barriers, than is given. No result was reached for scission of its Ru–C₅H₅ bond, which might be fast.", "r²SCAN+rVV10": -1.88, "rev-vdW-DF2": -1.7, "optB88-vdW": -1.47}]}, {"quantity": "the fastest reaction's barrier from the bound molecule, in eV", "methods_and_checks": ["Plane-wave PAW DFT on slabs in the DFT code. Learned potentials proposed the structures, r²SCAN+rVV10 converged them, and any other method is a single point on those. Energies have no zero-point terms. The fastest of the searched reactions is taken for each member, by transition-state theory at 250 °C and 10 Pa, so its sort can change along the series. No rate can exceed the gas's collisions with a site. A star marks what is bound to the surface, and an amorphous face is one small patch, whose sites may not be typical. A product can fall back until its by-product leaves, or until a further step uses it up, which is assumed to take a second. An H atom that splits off an arriving molecule on a metal is assumed not to return. This method's transition states missed our check against measurements: r²SCAN+rVV10 put 18 of 19, mostly of small molecules on silicon and metals, lower against the gas than experiments do, and was off by 0.38 eV on average (76% of their mean size, or 3.7 decades in a rate at 250 °C), and rev-vdW-DF2 by 0.30 eV (59%). A second check judged r²SCAN+rVV10's mean errors by pass marks that we fixed beforehand. Its measurements are mostly of small molecules, and its desorptions mostly of weakly bound ones, near 200 K. The 55 free-energy barriers to desorption from metals were 22% off, mostly too high, which passes, but is no better than guessing one value for all (rev-vdW-DF2 was 30% off, mostly too low, and misses). Without Au and Ag r²SCAN+rVV10's error is 32%, which would miss. The 31 on bare oxides and graphite were 18% off, which passes (rev-vdW-DF2 was 29% off, and misses). The 20 prefactors of desorption were 1.5 decades off, mostly too high, which only just passes, but is no better than guessing one value for all. The 16 free-energy barriers to a first reaction on metals were 26% off, mostly too low, which misses (rev-vdW-DF2 was 26% off, mostly too low, and misses). The 14 free-energy barriers to a layer's decomposition on metals were 51% off, mostly too high, which misses, and is no better than guessing one value for all (rev-vdW-DF2 was 50% off, and misses). The worst was four times too high, in a perfect layer that left its fragments no free site, and 3 more layers gave no value. The 10 chances that a precursor reacts at a collision were 4.2 decades off, too high in 8, which misses, and is no better than guessing one value for all (rev-vdW-DF2 was 4.0 decades off, too high in 8, and misses). About half of those references are our estimates from the dose that saturates a face, whereas the calculation is for its best site. The 12 chances that H₂ or CH₄ reacts at a collision with a metal were 1.6 decades off, too high in 12, which passes (rev-vdW-DF2 was 1.0 decades off, too high in 10, and passes). The 43 full layers' densities were 27% off, which misses. On metals the outcome was right for 42 of 43 molecules that react on heating, and 18 of 27 that leave whole, which misses. Another 5 of its slowest cases hadn't ended. No rate was checked for a precursor of Mo, Ru or Hf, on a native oxide, or for any precursor on a layer. These are calculated steps on ideal slabs, and no forecast of whether or where a film grows, even where the methods agree. A rule that we built on such steps called 22 of 50 published cases of selective deposition rightly (44%), where always saying “no selectivity” gets 25."], "members": [{"member": "Hf(NEtMe)₄ [tetrakis(ethylmethylamido)hafnium]", "note": "Hf(NEtMe)₄ → C₁₂H₃₁HfN₄* + H*, by C–H scission. The bound molecule comes within 2.4 Å of its periodic image, so its energy includes that contact. The search for poses also met a reacted state (Hf(NEtMe)₄ → HfC₁₂H₃₁N₄* + H*) at about -5.3 eV in r²SCAN+rVV10, below the bound molecule and every product on the surface that is given. No path to it is given, so the molecule may be held more firmly than these values and rates suggest.", "r²SCAN+rVV10": 0.41, "rev-vdW-DF2": 0.4, "optB88-vdW": 0.5}, {"member": "Hf(NMe₂)₄ [tetrakis(dimethylamido)hafnium]", "note": "Hf(NMe₂)₄ → C₈H₂₃HfN₄* + H*, by C–H scission.", "r²SCAN+rVV10": 0.64, "rev-vdW-DF2": 0.58, "optB88-vdW": 0.65}, {"member": "HfCp(NMe₂)₃ [(cyclopentadienyl)tris(dimethylamido)hafnium]", "note": "HfCp(NMe₂)₃ → C₁₁H₂₂HfN₃* + H*, by C–H scission.", "r²SCAN+rVV10": 0.56, "rev-vdW-DF2": 0.51, "optB88-vdW": 0.58}, {"member": "Ru(dmbd)(CO)₃ [tricarbonyl(2,3-dimethylbutadiene)ruthenium]", "note": "Ru(dmbd)(CO)₃ → C₉H₉O₃Ru* + H*, by C–H scission. Another proposed path, which might be lower, came to nothing in DFT.", "r²SCAN+rVV10": 0.89, "rev-vdW-DF2": 0.85}, {"member": "Ru(tmm)(CO)₃ [tricarbonyl(trimethylenemethane)ruthenium]", "note": "Ru(tmm)(CO)₃ → C₇H₅O₃Ru* + H*, by C–H scission. The bound molecule has a bond far longer than in the gas (Ru–C, by 69%), so it's only loosely called whole. Its binding, and the barriers that count from it, are those of a molecule that has already opened or partly come apart.", "r²SCAN+rVV10": 0.64, "rev-vdW-DF2": 0.58, "optB88-vdW": 0.61}, {"member": "RuCp₂ [bis(cyclopentadienyl)ruthenium]", "note": "RuCp₂ → C₁₀H₉Ru* + H*, by C–H scission. Its saddle is very loose, or another motion's. The bound molecule has a bond far longer than in the gas (Ru–C, by 25%), so it's only loosely called whole. The lowest pose, at -3.30 eV in r²SCAN+rVV10, has one of the molecule's own bonds open. It isn't taken as the bound molecule, as a reaction's path opens such a bond on its way. That can be easy, and a molecule that settles in that pose is held more firmly, and may face higher barriers, than is given. No result was reached for scission of its Ru–C₅H₅ bond, which might be fast.", "r²SCAN+rVV10": 0.46, "rev-vdW-DF2": 0.41, "optB88-vdW": 0.4}]}, {"quantity": "the fastest reaction's effective free-energy barrier G at 250 °C and 10 Pa, in eV, such that its rate for a site is (kT/h) exp(−G/kT)", "methods_and_checks": ["Plane-wave PAW DFT on slabs in the DFT code. Learned potentials proposed the structures, r²SCAN+rVV10 converged them, and any other method is a single point on those. Energies have no zero-point terms. The fastest of the searched reactions is taken for each member, by transition-state theory at 250 °C and 10 Pa, so its sort can change along the series. No rate can exceed the gas's collisions with a site. A star marks what is bound to the surface, and an amorphous face is one small patch, whose sites may not be typical. A product can fall back until its by-product leaves, or until a further step uses it up, which is assumed to take a second. An H atom that splits off an arriving molecule on a metal is assumed not to return. This method's transition states missed our check against measurements: r²SCAN+rVV10 put 18 of 19, mostly of small molecules on silicon and metals, lower against the gas than experiments do, and was off by 0.38 eV on average (76% of their mean size, or 3.7 decades in a rate at 250 °C), and rev-vdW-DF2 by 0.30 eV (59%). A second check judged r²SCAN+rVV10's mean errors by pass marks that we fixed beforehand. Its measurements are mostly of small molecules, and its desorptions mostly of weakly bound ones, near 200 K. The 55 free-energy barriers to desorption from metals were 22% off, mostly too high, which passes, but is no better than guessing one value for all (rev-vdW-DF2 was 30% off, mostly too low, and misses). Without Au and Ag r²SCAN+rVV10's error is 32%, which would miss. The 31 on bare oxides and graphite were 18% off, which passes (rev-vdW-DF2 was 29% off, and misses). The 20 prefactors of desorption were 1.5 decades off, mostly too high, which only just passes, but is no better than guessing one value for all. The 16 free-energy barriers to a first reaction on metals were 26% off, mostly too low, which misses (rev-vdW-DF2 was 26% off, mostly too low, and misses). The 14 free-energy barriers to a layer's decomposition on metals were 51% off, mostly too high, which misses, and is no better than guessing one value for all (rev-vdW-DF2 was 50% off, and misses). The worst was four times too high, in a perfect layer that left its fragments no free site, and 3 more layers gave no value. The 10 chances that a precursor reacts at a collision were 4.2 decades off, too high in 8, which misses, and is no better than guessing one value for all (rev-vdW-DF2 was 4.0 decades off, too high in 8, and misses). About half of those references are our estimates from the dose that saturates a face, whereas the calculation is for its best site. The 12 chances that H₂ or CH₄ reacts at a collision with a metal were 1.6 decades off, too high in 12, which passes (rev-vdW-DF2 was 1.0 decades off, too high in 10, and passes). The 43 full layers' densities were 27% off, which misses. On metals the outcome was right for 42 of 43 molecules that react on heating, and 18 of 27 that leave whole, which misses. Another 5 of its slowest cases hadn't ended. No rate was checked for a precursor of Mo, Ru or Hf, on a native oxide, or for any precursor on a layer. These are calculated steps on ideal slabs, and no forecast of whether or where a film grows, even where the methods agree. A rule that we built on such steps called 22 of 50 published cases of selective deposition rightly (44%), where always saying “no selectivity” gets 25."], "members": [{"member": "Hf(NEtMe)₄ [tetrakis(ethylmethylamido)hafnium]", "note": "Hf(NEtMe)₄ → C₁₂H₃₁HfN₄* + H*, by C–H scission. In r²SCAN+rVV10 that rate is 10^4.1 s⁻¹. Even unreacted, the molecule stays bound for over a second. The bound molecule comes within 2.4 Å of its periodic image, so its energy includes that contact. The search for poses also met a reacted state (Hf(NEtMe)₄ → HfC₁₂H₃₁N₄* + H*) at about -5.3 eV in r²SCAN+rVV10, below the bound molecule and every product on the surface that is given. No path to it is given, so the molecule may be held more firmly than these values and rates suggest."}, {"member": "Hf(NMe₂)₄ [tetrakis(dimethylamido)hafnium]", "note": "Hf(NMe₂)₄ → C₈H₂₃HfN₄* + H*, by C–H scission. In r²SCAN+rVV10 that rate is 10^4.1 s⁻¹. Even unreacted, the molecule stays bound for over a second."}, {"member": "HfCl₄ [hafnium tetrachloride]", "note": "HfCl₄ → HfCl₃* + Cl*. A path with no barrier was found. Its path starts from a shallow minimum 0.54 eV above the bound molecule in r²SCAN+rVV10, so a molecule that has settled needs at least that much. In r²SCAN+rVV10 that rate is 10^4.1 s⁻¹. Even unreacted, the molecule stays bound for over a second. The bound molecule has a bond far longer than in the gas (Hf–Cl, by 22%), so it's only loosely called whole. The search for poses also met a reacted state (HfCl₄ → HfCl₂* + Cl* + Cl*) at about -3.0 eV in r²SCAN+rVV10, below the bound molecule and every product on the surface that is given. No path to it is given, so the molecule may be held more firmly than these values and rates suggest."}, {"member": "HfCp(NMe₂)₃ [(cyclopentadienyl)tris(dimethylamido)hafnium]", "note": "HfCp(NMe₂)₃ → C₁₁H₂₂HfN₃* + H*, by C–H scission. In r²SCAN+rVV10 that rate is 10^4.1 s⁻¹. Even unreacted, the molecule stays bound for over a second."}, {"member": "Mo(CO)₆ [hexacarbonylmolybdenum]", "note": "Mo(CO)₆ → MoC₄O₄* + CO* + CO*. A path with no barrier was found. Its path starts from a shallow minimum 4.64 eV above the bound molecule in r²SCAN+rVV10, so a molecule that has settled needs at least that much. Bonds other than its own changed too, and the energies include that. In r²SCAN+rVV10 that rate is 10^4.2 s⁻¹. Even unreacted, the molecule stays bound for over a second."}, {"member": "MoCl₅ [molybdenum pentachloride]", "note": "MoCl₅ → MoCl₄* + Cl*. A path with no barrier was found. In r²SCAN+rVV10 that rate is 10^4.1 s⁻¹. Even unreacted, the molecule stays bound for over a second. The bound molecule has a bond far longer than in the gas (Mo–Cl, by 27%), so it's only loosely called whole. The search for poses also met a reacted state (MoCl₅ → MoCl₃* + Cl* + Cl*) at about -7.3 eV in r²SCAN+rVV10, below the bound molecule and every product on the surface that is given. No path to it is given, so the molecule may be held more firmly than these values and rates suggest."}, {"member": "MoF₆ [molybdenum hexafluoride]", "note": "MoF₆ → MoF₄* + F* + F*, in which further bonds part too. A path with no barrier was found. Bonds other than its own changed too, and the energies include that. In r²SCAN+rVV10 that rate is 10^4.2 s⁻¹. Even unreacted, the molecule stays bound for over a second."}, {"member": "MoOCl₄ [tetrachlorooxomolybdenum]", "note": "MoOCl₄ → MoOCl₃* + Cl*. A path with no barrier was found. In r²SCAN+rVV10 that rate is 10^4.2 s⁻¹. Even unreacted, the molecule stays bound for over a second."}, {"member": "MoO₂Cl₂ [dichlorodioxomolybdenum]", "note": "MoO₂Cl₂ → MoO₂Cl* + Cl*. A path with no barrier was found. In r²SCAN+rVV10 that rate is 10^4.2 s⁻¹. Even unreacted, the molecule stays bound for over a second. The bound molecule has a bond far longer than in the gas (Mo–O, by 23%), so it's only loosely called whole. The search for poses also met a reacted state (MoO₂Cl₂ → MoCl* + O* + O* + Cl*) at about -6.6 eV in r²SCAN+rVV10, below the bound molecule and every product on the surface that is given. No path to it is given, so the molecule may be held more firmly than these values and rates suggest."}, {"member": "Ru(dmbd)(CO)₃ [tricarbonyl(2,3-dimethylbutadiene)ruthenium]", "note": "Ru(dmbd)(CO)₃ → C₉H₉O₃Ru* + H*, by C–H scission. Another proposed path, which might be lower, came to nothing in DFT. In r²SCAN+rVV10 that rate is 10^4.1 s⁻¹. Even unreacted, the molecule stays bound for over a second."}, {"member": "Ru(tmm)(CO)₃ [tricarbonyl(trimethylenemethane)ruthenium]", "note": "Ru(tmm)(CO)₃ → C₇H₅O₃Ru* + H*, by C–H scission. In r²SCAN+rVV10 that rate is 10^4.2 s⁻¹. Even unreacted, the molecule stays bound for over a second. The bound molecule has a bond far longer than in the gas (Ru–C, by 69%), so it's only loosely called whole. Its binding, and the barriers that count from it, are those of a molecule that has already opened or partly come apart."}, {"member": "RuCp₂ [bis(cyclopentadienyl)ruthenium]", "note": "RuCp₂ → C₁₀H₉Ru* + H*, by C–H scission. Its saddle is very loose, or another motion's. In r²SCAN+rVV10 that rate is 10^4.2 s⁻¹. Even unreacted, the molecule stays bound for over a second. The bound molecule has a bond far longer than in the gas (Ru–C, by 25%), so it's only loosely called whole. The lowest pose, at -3.30 eV in r²SCAN+rVV10, has one of the molecule's own bonds open. It isn't taken as the bound molecule, as a reaction's path opens such a bond on its way. That can be easy, and a molecule that settles in that pose is held more firmly, and may face higher barriers, than is given. No result was reached for scission of its Ru–C₅H₅ bond, which might be fast."}]}]}